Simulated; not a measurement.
{"material": "P6₃/mmc Pr(0001) on Pnma NiSi(011)", "family": "joints between two conductors", "design": {"substrate": "NiSi", "film": "Pr", "fit": 1}, "method": "One abrupt interface between two stoichiometric slabs in vacuum, at 0 K, with the film strained to the substrate. Indices are on the axes of each space group's standard setting. Each crystal was relaxed beforehand in r²SCAN+rVV10 in VASP. The learned potential PET-MAD ranked its faces and endings, and with D3 chose the arrangement, and but for magnetic metals and some other magnets set the film's thinning and inner displacements and each slab's far face, which DFT holds as they are. r²SCAN+rVV10 in our DFT code (PAW, 480 eV, dipole correction) relaxed up to 6 Å on each side of the interface, and the same atoms of each slab alone, for up to three pairs of endings. The values are those of the pair with the highest work of separation less the cost of its two cuts, which is the potential's less what the bare slabs gain in DFT.", "check_against_measurements": {"summary": "The works were compared with published values for 30 pairs. The 6 pairs of solid elements, whose values rest on estimated surface energies, were 0.27 J/m² off (root mean square), but the 24 of a metal on a carbide, nitride or boride, mostly measured as liquid drops and then raised by 28% (the median by which the solid metals' calculated surface energies exceed their liquids' measured surface tensions), were 1.3 J/m² too high on average, and their differences hardly beat predicting none (1.15 against 1.26 J/m²). The work functions of 41 faces, nearly all of elements, were 0.31 eV off, and 0.11 eV too low on average. Works between other compounds, and the distance, are unchecked. About a fifth of the library was added after this comparison: most of its magnets, ordered alloys and semimetals, every crystal of over 24 atoms, and those with Pr, Nd or a noble gas.", "properties": {"work of separation": {"bar": "missed, with an error in a change of 1.18 J/m², against a bar of 0.45 and 1.44 for predicting no change", "least_change_taken_as_resolved": "1.45 J/m²"}, "contact potential": {"bar": "missed, with an error in a change of 0.41 eV, against a bar of 0.30 and 0.82 for predicting no change", "least_change_taken_as_resolved": "0.45 eV"}}}, "warnings": ["The 4f electrons of Pr are held in the core, as for a trivalent atom, by pslibrary's PAW files with an added f projector that was set by agreement with VASP.", "Nothing tests how far the two crystals would react in time, or whether this interface could be grown. Other faces, endings or oxygen contents can give very different values."], "substrate": {"formula": "NiSi", "space_group": "Pnma", "lattice_lengths_A": [5.109, 3.329, 5.567], "face": "(011)", "cells_in_the_ending": 1, "outer_planes_before_relaxing": "Si₂, Ni₂ at 0.8 Å, Ni₂ at 1.1 Å, Si₂ at 1.9 Å", "on_the_relaxed_bare_face": "each element's outermost atom lies at a depth of 0.0 Å for Si and 0.8 Å for Ni", "bare_work_function_eV": 4.76}, "film": {"formula": "Pr", "space_group": "P6_3/mmc", "lattice_lengths_A": [3.727, 3.727, 11.948], "face": "(0001)", "cells_in_the_ending": 1, "outer_planes_before_relaxing": "Pr, Pr at 3.0 Å", "note": "The lattice lengths are the unstrained crystal's, and the bare levels the strained film's.", "bare_work_function_eV": 3.31}, "fit": "8 cells of Pr(0001) on 3 of NiSi(011), with [1-100] along [01-1], in 99.4 Å² and 152 atoms; the film is strained by +2.8% and +0.5% in the plane and −1.9% along its normal", "values": {"work_of_separation_J_per_m2": 3.2, "shortest_distance_across_A": 2.81, "contact_potential_eV": -1.45}, "standard_errors": {}, "definitions": {"work_of_separation_J_per_m2": "The energy to part the interface into two relaxed slabs, with the film still strained.", "shortest_distance_across_A": "The shortest distance between an atom of the substrate and one of the film.", "contact_potential_eV": "The film's work function less the substrate's, on the bare faces that join."}, "search": ["the learned potential PET-MAD, with D3's dispersion, relaxed 32 placings, and has a work of separation of 3.21 J/m² for this one", "NiSi ends, before relaxing and in one cell of its face, in Si₂, Ni₂ at 0.8 Å, Ni₂ at 1.1 Å, Si₂ at 1.9 Å", "Pr ends, before relaxing and in one cell of its face, in Pr, Pr at 3.0 Å", "the potential has no spin, and was given La in place of Pr"], "other_endings": [], "bonding": "shortest distance across 2.81 Å (Pr–Ni, the film's atom first); contacts within 1.17 times their covalent radii and 0.7 Å of both atoms' shortest: Pr–Ni 16.1 per nm² at 2.81–3.56 Å, Pr–Si 20.1 per nm² at 2.87–3.34 Å", "structure": {"cell_A": [[0.0, 6.486, 0.0], [-15.327, 0.0, 0.0], [0.0, 0.0, 38.4]], "symbols": "Si Si Ni Ni Ni Ni Si Si Si Si Ni Ni Ni Ni Si Si Si Si Ni Ni Ni Ni Si Si Si Si Ni Ni Ni Ni Si Si Si Si Ni Ni Ni Ni Si Si Si Si Ni Ni Ni Ni Si Si Si Si Ni Ni Ni Ni Si Si Si Si Ni Ni Ni Ni Si Si Si Si Ni Ni Ni Ni Si Si Si Si Ni Ni Ni Ni Si Si Si Si Ni Ni Ni Ni Si Si Si Si Ni Ni Ni Ni Si Si Si Si Ni Ni Ni Ni Si Si Si Si Ni Ni Ni Ni Si Si Si Si Ni Ni Ni Ni Si Si Pr Pr Pr Pr Pr Pr Pr Pr Pr Pr Pr Pr Pr Pr Pr Pr Pr Pr Pr Pr Pr Pr Pr Pr Pr Pr Pr Pr Pr Pr Pr Pr", "substrate_atoms": 120, "positions_from_the_learned_potential_A": [[-8.54, 4.68, 7.44], [-9.34, 1.44, 7.45], [-7.66, 0.14, 8.17], [-5.11, 3.39, 8.17], [-7.73, 2.76, 8.42], [-10.15, 6.0, 8.41], [-6.73, 4.69, 9.09], [-6.04, 1.45, 9.09], [-8.6, 6.16, 10.16], [-9.28, 2.92, 10.16], [-7.61, 1.61, 10.89], [-5.16, 4.85, 10.89], [-7.69, 4.28, 11.22], [-10.19, 1.04, 11.22], [-6.74, 6.21, 12.0], [-6.03, 2.97, 12.0], [-8.58, 1.33, 12.94], [-9.3, 4.57, 12.94], [-7.62, 3.28, 13.72], [-5.15, 0.03, 13.72], [-7.7, 5.93, 14.07], [-10.18, 2.69, 14.07], [-6.75, 1.39, 14.84], [-6.02, 4.64, 14.84], [-8.56, 3.0, 15.79], [-9.28, 6.24, 15.78], [-7.62, 4.92, 16.61], [-5.13, 1.71, 16.57], [-7.71, 1.12, 16.88], [-10.15, 4.34, 16.88], [-6.69, 3.01, 17.75], [-6.02, 6.32, 17.53], [-8.56, 4.44, 18.7], [-9.26, 1.25, 18.65], [-7.58, 6.41, 19.25], [-5.15, 3.2, 19.59], [-7.7, 2.53, 19.77], [-10.21, 5.76, 19.57], [-6.84, 4.55, 20.51], [-6.0, 1.19, 20.55], [-3.43, 4.68, 7.44], [-4.23, 1.44, 7.45], [-2.55, 0.14, 8.17], [-0.0, 3.39, 8.17], [-2.62, 2.76, 8.42], [-5.04, 6.0, 8.41], [-1.62, 4.69, 9.09], [-0.93, 1.45, 9.09], [-3.49, 6.16, 10.16], [-4.17, 2.92, 10.16], [-2.5, 1.61, 10.89], [-0.05, 4.85, 10.89], [-2.58, 4.28, 11.22], [-5.08, 1.04, 11.22], [-1.63, 6.21, 12.0], [-0.92, 2.97, 12.0], [-3.47, 1.33, 12.94], [-4.19, 4.57, 12.94], [-2.51, 3.28, 13.72], [-0.04, 0.03, 13.72], [-2.6, 5.93, 14.07], [-5.07, 2.69, 14.07], [-1.64, 1.39, 14.84], [-0.91, 4.64, 14.84], [-3.49, 3.02, 15.78], [-4.17, 6.26, 15.78], [-2.53, 4.95, 16.57], [-0.04, 1.68, 16.61], [-2.6, 1.12, 16.94], [-5.06, 4.36, 16.94], [-1.64, 3.07, 17.53], [-0.98, 6.25, 17.75], [-3.45, 4.51, 18.73], [-4.22, 1.26, 18.73], [-2.51, 6.44, 19.59], [-0.08, 3.16, 19.26], [-2.54, 2.54, 19.49], [-5.12, 5.78, 19.49], [-1.66, 4.44, 20.54], [-0.82, 1.3, 20.51], [-13.65, 4.68, 7.44], [-14.45, 1.44, 7.45], [-12.77, 0.14, 8.17], [-10.22, 3.39, 8.17], [-12.84, 2.76, 8.42], [-15.26, 6.0, 8.41], [-11.84, 4.69, 9.09], [-11.15, 1.45, 9.09], [-13.71, 6.16, 10.16], [-14.39, 2.92, 10.16], [-12.72, 1.61, 10.89], [-10.27, 4.85, 10.89], [-12.8, 4.28, 11.22], [-15.3, 1.04, 11.22], [-11.85, 6.21, 12.0], [-11.14, 2.97, 12.0], [-13.69, 1.33, 12.94], [-14.41, 4.57, 12.94], [-12.73, 3.28, 13.72], [-10.26, 0.03, 13.72], [-12.81, 5.93, 14.07], [-15.29, 2.69, 14.07], [-11.86, 1.39, 14.84], [-11.13, 4.64, 14.84], [-13.71, 2.99, 15.78], [-14.43, 6.25, 15.79], [-12.76, 4.94, 16.56], [-10.23, 1.7, 16.57], [-12.83, 1.1, 16.89], [-15.28, 4.36, 16.88], [-11.86, 3.04, 17.56], [-11.13, 6.28, 17.57], [-13.73, 4.49, 18.64], [-14.43, 1.2, 18.7], [-12.69, 6.42, 19.26], [-10.3, 3.18, 19.26], [-12.78, 2.52, 19.57], [-15.29, 5.77, 19.76], [-11.94, 4.53, 20.36], [-11.05, 1.29, 20.36], [-6.52, 4.82, 30.96], [-6.52, 2.67, 28.21], [-8.74, 3.87, 25.39], [-6.6, 2.89, 23.0], [-10.36, 4.82, 30.96], [-10.35, 2.67, 28.21], [-12.63, 3.77, 24.96], [-10.01, 3.48, 22.21], [-8.44, 1.58, 30.96], [-8.43, 5.91, 28.21], [-10.34, 0.6, 24.97], [-8.61, 0.13, 21.97], [-14.19, 4.82, 30.96], [-14.18, 2.67, 28.21], [-1.07, 3.68, 25.07], [-14.38, 3.37, 21.98], [-12.27, 1.58, 30.96], [-12.26, 5.91, 28.21], [-14.29, 0.67, 25.38], [-12.96, 0.21, 22.22], [-2.69, 4.82, 30.96], [-2.69, 2.67, 28.21], [-4.51, 4.09, 25.42], [-3.31, 2.17, 22.14], [-0.78, 1.58, 30.96], [-0.77, 5.91, 28.21], [-3.11, 0.84, 25.44], [-1.07, 6.14, 23.0], [-4.61, 1.58, 30.96], [-4.6, 5.91, 28.21], [-6.61, 0.38, 25.08], [-4.36, 5.42, 22.14]], "relaxed_positions_A": [[-8.54, 4.68, 7.44], [-9.34, 1.44, 7.45], [-7.66, 0.14, 8.17], [-5.11, 3.39, 8.17], [-7.73, 2.76, 8.42], [-10.15, 6.0, 8.41], [-6.73, 4.69, 9.09], [-6.04, 1.45, 9.09], [-8.6, 6.16, 10.16], [-9.28, 2.92, 10.16], [-7.61, 1.61, 10.89], [-5.16, 4.85, 10.89], [-7.69, 4.28, 11.22], [-10.19, 1.04, 11.22], [-6.74, 6.21, 12.0], [-6.03, 2.97, 12.0], [-8.58, 1.33, 12.94], [-9.3, 4.57, 12.94], [-7.62, 3.28, 13.72], [-5.15, 0.03, 13.72], [-7.7, 5.93, 14.07], [-10.18, 2.69, 14.07], [-6.75, 1.39, 14.84], [-6.02, 4.64, 14.84], [-8.55, 3.02, 15.81], [-9.28, 6.24, 15.8], [-7.62, 4.94, 16.63], [-5.14, 1.72, 16.58], [-7.7, 1.13, 16.89], [-10.15, 4.35, 16.9], [-6.67, 3.03, 17.79], [-6.01, 6.33, 17.58], [-8.56, 4.51, 18.74], [-9.26, 1.32, 18.68], [-7.58, 6.47, 19.3], [-5.15, 3.3, 19.64], [-7.7, 2.6, 19.78], [-10.21, 5.83, 19.63], [-6.83, 4.63, 20.53], [-5.98, 1.32, 20.6], [-3.43, 4.68, 7.44], [-4.23, 1.44, 7.45], [-2.55, 0.14, 8.17], [-0.0, 3.39, 8.17], [-2.62, 2.76, 8.42], [-5.04, 6.0, 8.41], [-1.62, 4.69, 9.09], [-0.93, 1.45, 9.09], [-3.49, 6.16, 10.16], [-4.17, 2.92, 10.16], [-2.5, 1.61, 10.89], [-0.05, 4.85, 10.89], [-2.58, 4.28, 11.22], [-5.08, 1.04, 11.22], [-1.63, 6.21, 12.0], [-0.92, 2.97, 12.0], [-3.47, 1.33, 12.94], [-4.19, 4.57, 12.94], [-2.51, 3.28, 13.72], [-0.04, 0.03, 13.72], [-2.6, 5.93, 14.07], [-5.07, 2.69, 14.07], [-1.64, 1.39, 14.84], [-0.91, 4.64, 14.84], [-3.49, 3.03, 15.79], [-4.18, 6.27, 15.79], [-2.52, 4.97, 16.58], [-0.04, 1.69, 16.63], [-2.61, 1.13, 16.95], [-5.05, 4.38, 16.95], [-1.66, 3.09, 17.58], [-0.99, 6.27, 17.79], [-3.44, 4.6, 18.77], [-4.22, 1.36, 18.77], [-2.52, 6.54, 19.64], [-0.08, 3.23, 19.3], [-2.53, 2.65, 19.56], [-5.13, 5.89, 19.56], [-1.68, 4.56, 20.6], [-0.83, 1.39, 20.52], [-13.65, 4.68, 7.44], [-14.45, 1.44, 7.45], [-12.77, 0.14, 8.17], [-10.22, 3.39, 8.17], [-12.84, 2.76, 8.42], [-15.26, 6.0, 8.41], [-11.84, 4.69, 9.09], [-11.15, 1.45, 9.09], [-13.71, 6.16, 10.16], [-14.39, 2.92, 10.16], [-12.72, 1.61, 10.89], [-10.27, 4.85, 10.89], [-12.8, 4.28, 11.22], [-15.3, 1.04, 11.22], [-11.85, 6.21, 12.0], [-11.14, 2.97, 12.0], [-13.69, 1.33, 12.94], [-14.41, 4.57, 12.94], [-12.73, 3.28, 13.72], [-10.26, 0.03, 13.72], [-12.81, 5.93, 14.07], [-15.29, 2.69, 14.07], [-11.86, 1.39, 14.84], [-11.13, 4.64, 14.84], [-13.71, 3.0, 15.8], [-14.44, 6.26, 15.81], [-12.76, 4.95, 16.58], [-10.23, 1.71, 16.58], [-12.84, 1.11, 16.9], [-15.29, 4.37, 16.89], [-11.86, 3.05, 17.61], [-11.13, 6.29, 17.61], [-13.73, 4.56, 18.68], [-14.43, 1.27, 18.74], [-12.69, 6.49, 19.31], [-10.3, 3.25, 19.3], [-12.78, 2.59, 19.63], [-15.29, 5.85, 19.79], [-11.96, 4.59, 20.39], [-11.03, 1.35, 20.39], [-6.71, 4.99, 31.21], [-6.7, 2.84, 28.47], [-8.74, 4.03, 25.6], [-6.64, 3.1, 22.99], [-10.54, 4.99, 31.21], [-10.53, 2.84, 28.47], [-12.51, 4.03, 25.31], [-10.11, 3.45, 22.26], [-8.62, 1.74, 31.21], [-8.62, 6.08, 28.47], [-10.46, 0.79, 25.32], [-8.54, 0.17, 22.03], [-14.37, 4.99, 31.21], [-14.36, 2.84, 28.47], [-0.96, 3.73, 25.43], [-14.44, 3.4, 22.02], [-12.46, 1.74, 31.21], [-12.45, 6.08, 28.47], [-14.23, 0.78, 25.6], [-12.85, 0.2, 22.28], [-2.88, 4.99, 31.21], [-2.87, 2.84, 28.47], [-4.61, 3.9, 25.6], [-3.25, 2.31, 22.25], [-0.96, 1.74, 31.21], [-0.95, 6.08, 28.47], [-3.03, 0.66, 25.6], [-1.01, 6.34, 22.98], [-4.79, 1.74, 31.21], [-4.78, 6.08, 28.47], [-6.68, 0.49, 25.43], [-4.4, 5.56, 22.25]], "largest_force_eV_per_A": 0.053}, "run_times": ["structure search with the learned potential PET-MAD and D3 (152 atoms): 352 s on 16 vCPUs (Intel Xeon).", "r²SCAN+rVV10 relaxation of a slab in our DFT code, 2 runs (120 to 152 atoms): 311 to 1,774 s each on 16 vCPUs (AMD EPYC).", "r²SCAN+rVV10 single point of a slab in our DFT code, 2 runs (120 to 152 atoms): 167 to 356 s each on 16 vCPUs (Intel Xeon).", "r²SCAN+rVV10 relaxation of a slab in our DFT code (32 atoms): 301 s on 16 vCPUs (Intel Xeon).", "r²SCAN+rVV10 single point of a slab in our DFT code (32 atoms): 53 s on 16 vCPUs (AMD EPYC)."]}